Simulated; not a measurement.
{"formula": "Ba3Zr2TiO9", "space_group": "P-3m1", "property": "band gap under pressure", "method": {"name": "r²SCAN, from cells of slightly less and more volume with the shape and atoms relaxed, at 0 K", "program": "dft", "known_error": "In our tests of r²SCAN on nine mostly stiff crystals without moments, the gap's dE/d ln V was on average 1.0 eV from the measured one and its dE/dP 7 meV per GPa, though a soft crystal's error per GPa can be many times that."}, "notes": ["The remaining notes are on the crystal's structure and ground state.", "In a wide-gap oxide of Ti, V, Nb, Ta, Mo or W, the gap in r²SCAN is typically 0 to 15% below the measured edge of absorption, by our tests."], "structure": {"cell": {"a": 5.841, "c": 7.16}, "sites": [["Ba", "1a", 0, 0, 0], ["Ba", "2d", "1/3", "2/3", 0.3361], ["Zr", "2d", "1/3", "2/3", 0.8273], ["Ti", "1b", 0, 0, 0.5], ["O", "3e", 0.5, 0, 0], ["O", "6i", 0.1612, 0.8388, 0.6597]], "relaxed_in": "r²SCAN", "starting_structure": "a calculated one from the Alexandria database"}, "values": {"gap_slope_with_pressure_meV_per_GPa": 18.9, "gap_slope_with_log_volume_eV": -3.19, "least_direct_gap_slope_with_log_volume_eV": -3.53, "hydrostatic_bulk_modulus_GPa": 168}, "ground_state": {"method": "r²SCAN", "program": "dft", "energy_above_hull_meV_per_atom": 3, "band_gap_eV": 3.0, "magnetic_order": "none"}, "notes_on_the_results": {"notes": ["With 2% less and more volume (steps of 0.02 in ln V), and the shape and atoms relaxed, the pressure changes by +3.52 and −3.22 GPa, which is a bulk modulus of 168 GPa. Each 1% of volume changes a by 0.33% and c by 0.34%.", "The r²SCAN gap changes by +63 meV when squeezed and by −64 meV when stretched, so dE/d ln V is −3.19 eV and dE/dP is 18.9 meV per GPa.", "The least direct gap changes by +70 meV when squeezed and by −71 meV when stretched, so its dE/d ln V is −3.53 eV and its dE/dP is 21.0 meV per GPa."]}, "run_times": {"this_property": ["r²SCAN relaxation in a fixed cell, 5 runs (15 atoms, 243 k-points): from 9 s (2 steps) to 15 s (5 steps) on 16 vCPUs (AMD EPYC), summing to 59 s.", "r²SCAN single point with band energies, 3 runs (15 atoms, 4×4×4 k-mesh, bands at 37 k-points): 11 to 15 s each on 4 vCPUs (AMD EPYC), summing to 40 s.", "Together these used 18 vCPU-minutes."]}}